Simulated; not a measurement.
{"material": "amorphous Si₇₅P₁₇Mg₈ oxide", "family": "silicate glasses and oxynitrides", "design": {"base": "Si", "second": "P", "second_percent": 17, "third": "Mg", "third_percent": 8, "fourth": null, "fourth_percent": 0, "nitrogen": 0}, "nominal_atomic_percent": {"Mg": 2.66, "O": 66.72, "P": 5.66, "Si": 24.96}, "method": "The learned potential PET-MAD-S 1.6 cooled 6 melts of about 101 atoms (starting temperature 4100 to 4500 K) at 91 to 99 K/ps, with its pressure corrected to DFT's, to 45% of their starting temperature, and then to 300 K in a few ps. r²SCAN+rVV10 then relaxed each glass's atoms and volume at 0 K. Springs kept the hot anions from pairing. So fast a quench leaves more disorder than a real glass has, and the composition may really crystallise or unmix. VASP then calculated the cells in r²SCAN+rVV10 at one k-point, without spin. A cell counts as relaxed if no force is over 0.15 eV/Å. A learned potential proposes how the ions follow a strain or a field, and directions in which it slides are pinned. That can leave one cell's modulus a fifth too high. The moduli are Voigt's averages, an upper bound. Neighbours are counted within 1.32 times the cation's usual distance to its three nearest anions, and their means are over the cations. The mean bond length averages each kind of bond's median. The formation energy is from the elements' crystals and molecules, whose runs had their own cutoff and k-meshes, with no correction. The electrons' responses are plain r²SCAN's. The spectrum is of independent electrons on a finer mesh, with the empty bands raised by HSE06's shift. Tauc's line is fitted where α is 30,000 to 200,000 per cm, and no gap is given where it ends well below the cells' lowest transitions. The index is at 633 nm, from ε∞ in a finite field, with that spectrum's dispersion.", "check_against_measurements": {"summary": "Against measurements on dense films and bulk glasses of oxides and oxynitrides, this method's mean error, and its root-mean-square error in a change, were: density 1% low and 5% (45 cases); Young's modulus 18% low and 21% (29 cases); index 1% high and 3% (34 cases); dielectric constant κ 3% low and 37% (76 cases); Tauc gap 13% low and 23% (31 cases, and 1 with no value). Over amorphous materials of all sorts, they were 1% high and 2% for 50 bond lengths, and 1% high and 13% for 53 coordination numbers. No formation energy or thermal conductivity was compared.", "properties": {"density": {"bar": "met", "least_change_taken_as_resolved": "12%"}, "Young's modulus": {"bar": "missed, with an error in a change of 21% (23% among films), against a bar of 11% and 64% for predicting no change", "least_change_taken_as_resolved": "26%"}, "refractive index": {"bar": "missed, with an error in a change of 4.1% among films, against a bar of 3.5% and 19% for predicting no change", "least_change_taken_as_resolved": "7%"}, "dielectric constant κ": {"bar": "missed, with an error in a change of 37% (45% among films), against a bar of 15% and 90% for predicting no change", "least_change_taken_as_resolved": "57%"}, "Tauc gap": {"bar": "missed, with an error in a change of 23%, against a bar of 9% and 39% for predicting no change", "least_change_taken_as_resolved": "26%"}, "mean bond length": {"bar": "missed, with an error in a change of 2.7% among films, against a bar of 2% and 22% for predicting no change", "least_change_taken_as_resolved": "4%"}, "mean coordination number": {"bar": "missed, with an error in a change of 13% (15% among films), against a bar of 10% and 69% for predicting no change", "least_change_taken_as_resolved": "17%"}}}, "density_g_per_cm3": {"mean": 2.257, "standard_error": 0.04, "cells": 6}, "youngs_modulus_gpa": {"mean": 59.055, "standard_error": 2.485, "cells": 6}, "refractive_index": {"mean": 1.478, "standard_error": 0.009, "cells": 4}, "static_dielectric_constant": {"mean": 4.169, "standard_error": 0.152, "cells": 4}, "tauc_gap_ev": {"mean": 7.186, "standard_error": 0.388, "cells": 4}, "mean_coordination": {"mean": 4.025, "standard_error": 0.024, "cells": 6}, "mean_bond_length_angstrom": {"mean": 1.637, "standard_error": 0.003, "cells": 6}, "formation_energy_ev_per_atom": {"mean": -2.833, "standard_error": 0.005, "cells": 6}, "reuss_lower_bound_on_youngs_modulus_gpa": 50.75, "neighbours": {"Mg": {"O": {"number": 4.125, "median_distance_angstrom": 1.977}}, "O": {"Mg": {"number": 0.163, "median_distance_angstrom": 1.977}, "P": {"number": 0.333, "median_distance_angstrom": 1.55}, "Si": {"number": 1.511, "median_distance_angstrom": 1.62}}, "P": {"O": {"number": 3.971, "median_distance_angstrom": 1.55}}, "Si": {"O": {"number": 4.026, "median_distance_angstrom": 1.62}}}, "spectrum": {"note": "Near and below the gap it includes the defect states that so fast a quench leaves.", "photon_energy_ev": [6.2, 6.7, 7.2, 7.7, 8.2, 8.7, 9.2, 9.7, 10.2], "epsilon_2": [0.004, 0.015, 0.031, 0.052, 0.133, 0.222, 0.346, 0.602, 0.912]}, "notes_on_the_results": {"remarks": ["Cell 1's response to a field is kept, but is doubtful. ", "HSE06's highest filled and lowest empty levels at Γ, which may be a defect's, lie 5.71, 6.23, 5.71, 6.56 eV apart in the cells. It puts the six levels on each side of the gap 1.14 eV further apart, on average, than r²SCAN does.", "Tauc's line is fitted to the cells' mean r²SCAN spectrum of independent electrons, raised by that much, where α is 30,000 to 200,000 cm⁻¹. α first reaches 10,000 cm⁻¹ at 7.60 eV and 100,000 cm⁻¹ at 9.30 eV.", "The cells' own indices are 1.461, 1.495, 1.462, 1.492, and those cells' mean density is 2.296 g/cm³."]}, "run_times": ["melt and quench on the learned potential PET-MAD-S 1.6 (with VASP's single points, to correct its pressure), 6 runs (98 to 103 atoms): 6,789 to 12,955 s each on 4 vCPUs (AMD EPYC, Intel Xeon).", "r²SCAN+rVV10 relaxation in VASP, 6 runs (98 to 103 atoms): 266 to 1,296 s each on 16 vCPUs (AMD EPYC, Intel Xeon).", "r²SCAN response to a field in VASP, 4 runs (100 to 103 atoms): 1,194 to 1,689 s each on 16 vCPUs (AMD EPYC).", "r²SCAN response to a field in VASP (again, by damped steps, as the Born charges had missed their sum rule), with no result: 1,360 s on 16 vCPUs (Intel Xeon).", "r²SCAN+rVV10 force constants in VASP, 4 runs (100 to 103 atoms): 458 to 960 s each on 16 vCPUs (AMD EPYC, Intel Xeon).", "r²SCAN+rVV10 elastic constants in VASP, 6 runs (98 to 103 atoms): 884 to 1,568 s each on 16 vCPUs (AMD EPYC, Intel Xeon).", "HSE06 levels in VASP, 4 runs (100 to 103 atoms): 118 to 219 s each on 16 vCPUs (AMD EPYC, Intel Xeon).", "r²SCAN optical spectrum in VASP, 4 runs (100 to 103 atoms): 468 to 680 s each on 16 vCPUs (AMD EPYC, Intel Xeon).", "r²SCAN response to a field in VASP (again, by damped steps, as the Born charges had missed their sum rule), 3 runs (100 to 103 atoms): 1,086 to 2,428 s each on 16 vCPUs (AMD EPYC, Intel Xeon)."]}